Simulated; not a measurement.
{"formula": "Ba2CaIrO6", "space_group": "Fm-3m", "property": "magnetocrystalline anisotropy and orbital moments", "method": {"name": "r²SCAN with spin–orbit coupling, in the projected form, by second variation", "program": "dft", "known_error": "Our tests hardly cover such a crystal, and so don't give its error. r²SCAN has no unique form for spins that can tilt. On 60 random magnets with small cells, in the DFT code but with older PAW data and coarser k-meshes, the spin–orbit part in its multicollinear form, which we trust less, differed from the projected form's by a median of 21%, and had the other sign for 6. In the projected form, second variation came within 10% of self-consistent runs for 56 of the 58 of those that had both."}, "notes": ["With so heavy an element, second variation can be a third off a self-consistent result.", "With 4d and 5d ions we have set three insulators against measurements, whose sizes are uncertain by a factor of two or three. For SrRu₂O₆ and NaOsO₃ r²SCAN gave the measured easy axis, but a smaller size, by up to about five times, or fifteen with canting left out. For (NH₄)₂ReF₆, with rubidium standing in for its ammonium, it gave about twice the size that a powder's susceptibility suggests, and the other sign.", "The anisotropy is for 0 K, and includes the dipolar energy. We haven't tested the orbital moments against measurements.", "The remaining notes are on the crystal's structure and ground state.", "The magnetic orders were compared without spin–orbit coupling, which is strong on Ir, and can change which is lowest.", "r²SCAN can choose the wrong magnetic order, or give one to a crystal that really has none."], "caution": "The crystal's structure or ground state is in some doubt; see the notes after the results.", "values": {"anisotropy_constant_MJ_per_m3": 2.12, "anisotropy_energy_meV_per_magnetic_atom": 1.9, "easy_axis": "c", "direction_is_clear_of_the_known_error": null, "orbital_moments_μB": {"spins along c": {"Ir": -0.022, "O": 0.011}, "spins along a": {"Ir": -0.019, "O": 0.01}}}, "structure": {"cell": {"a": 8.37}, "sites": [["Ba", "8c", 0.25, 0.25, 0.25], ["Ca", "4a", 0, 0, 0], ["Ir", "4b", 0.5, 0.5, 0.5], ["O", "24e", 0.2698, 0, 0]], "relaxed_in": "r²SCAN", "starting_structure": "a measured one from the Crystallography Open Database"}, "ground_state": {"method": "r²SCAN", "program": "dft", "energy_above_hull_meV_per_atom": 0, "magnetic_order": "antiferromagnetic"}, "notes_on_the_results": {"notes": ["These values may be far off, even in sign, since it is an insulator whose Ir has a d orbital of the minority spin that is 51% full.", "In the calculated order, spins are opposed in 2/3 of the Ir–Ir pairs at 5.92 Å and in none at 8.37 Å. The real crystal's pattern can be another.", "Spin–orbit coupling is added to the collinear state by second variation. In r²SCAN the spin moments within atomic spheres are Ir ±1.15, O ±0.16 μB. Without spin–orbit coupling, and on a rough k-mesh, the gap is about 0.5 eV.", "The easy axis comes out as c. Spins at right angles to it, along a, cost 1.94 meV per magnetic atom more, so K = 2.12 MJ/m³. The order has less symmetry than the crystal, and this is for the domain whose spins are reversed by the shortest step along [011] and kept by that along [110].", "In meV per magnetic atom, the energy along a less that along c is made of +1.95 from spin–orbit coupling in second variation and −0.01 from the dipolar fields between the atoms (without a sample's shape). Half the change in each element's spin–orbit energy is Ba −0.25, Ca +0.00, Ir +1.88, O +0.02. That splits what two elements cause together equally between them, and would add up to the first part if second order were exact.", "Orbital moments are means over a site's atoms, projected on orthogonalised (Löwdin) atomic orbitals, in second variation, and positive where parallel to the atom's spin.", "The dipolar part is summed over the spin density of the run without spin–orbit coupling. It leaves out each atom's field on itself, taking an atom to be all the points that lie nearest to it.", "In its projected form, r²SCAN sees the spin density only along the direction that is being tested, so a tilt of the spins away from that direction has no exchange field.", "The finest k-mesh has 512 points, with a smearing of 0.05 eV. The directions are compared by their free energies at that smearing. The PAW data and the cutoff, of 627 eV, are the defaults of the DFT code.", "The remaining notes are on the crystal's structure and ground state.", "Without a U, the gap in r²SCAN of a compound with moments on an open d shell can be several times too narrow."]}, "run_times": {"this_property": ["r²SCAN single point (20 atoms, 64 k-points, spin-polarised): 35 s on 4 vCPUs (Intel Xeon).", "NumPy and SciPy, dipolar sum over the spin density: 20 s on 4 vCPUs (Intel Xeon).", "r²SCAN single point with force-theorem magnetic anisotropy, continued from the converged state, 2 runs (20 atoms, 64 k-points, spin-polarised): 2.8 min and 6.9 min (512-point k-mesh for the non-self-consistent bands) on 4 vCPUs (Intel Xeon).", "Together these used 42 vCPU-minutes."]}}